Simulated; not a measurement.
{"formula": "Ni2MnSnO6", "space_group": "R3", "property": "Bader charges", "method": {"name": "r²SCAN+U (U = 2.4 eV on Ni and 1.7 eV on Mn), with Bader's analysis of the density", "program": "our DFT code", "known_error": "In our tests on over 100 crystals, our DFT code's and VASP's mean charges of an element differed by 0.01 e in the median, and by about 0.3 e at most, in perchlorates, where our DFT code's match a calculation with all the electrons."}, "notes": ["A Bader charge is not an oxidation state: in a salt it's usually smaller, and in an alloy it also counts how the atoms share the space.", "Our own script averages the atoms' charges, and gives any maximum of the density on a bond between two like atoms of a non-metal or metalloid to those atoms.", "The values leave out spin–orbit coupling.", "The remaining notes are on the crystal's structure and ground state.", "In our tests on oxides, the gap in r²SCAN with a U missed measured ones by 0.5 eV on average, and was about as often too wide as too narrow.", "r²SCAN+U can choose the wrong magnetic order, or give one to a crystal that really has none."], "values": {"mean_charges_e": {"Ni": 1.32, "Mn": 2.03, "Sn": 2.56, "O": -1.21}, "mean_basin_volumes_Å3": {"Ni": 8.7, "Mn": 6.9, "Sn": 9.9, "O": 11.3}}, "structure": {"cell": {"a": 5.086, "c": 13.675}, "sites": [["Ni", "3a", 0, 0, 0], ["Ni", "3a", 0, 0, 0.4973], ["Mn", "3a", 0, 0, 0.699], ["Sn", "3a", 0, 0, 0.204], ["O", "9b", 0.0331, 0.6931, 0.7674], ["O", "9b", 0.0436, 0.3721, 0.2722]], "relaxed_in": "r²SCAN+U (U = 2.4 eV on Ni and 1.7 eV on Mn)", "starting_structure": "a calculated one from the Alexandria database"}, "ground_state": {"method": "r²SCAN+U", "program": "our DFT code", "energy_above_hull_meV_per_atom": 64, "magnetic_order": "ferrimagnetic"}, "run_times": {"this_property": ["Our DFT code, r²SCAN+U single point with Bader charges (10 atoms, 432 k-points, spin-polarised): 35 s on 16 vCPUs (AMD EPYC)."]}}